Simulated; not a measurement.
{"formula": "ZrCrB2", "space_group": "Amm2", "property": "optical response and colour of a metal", "method": {"name": "r²SCAN", "program": "dft", "known_error": "In our tests on 21 metals, its reflectance near 633 nm missed the measured one by 4 percentage points in the median, but by 19 to 28 in copper, TiN and AuAl₂, and in an earlier test by 38 in VN."}, "notes": ["The spectrum is that of independent particles, without local fields or spin–orbit coupling. The free electrons' damping isn't calculated, but taken as 0.1 eV. The transitions between bands are smeared by 0.1 eV, and their lifetimes, which would smooth peaks and dips, are left out.", "A reflectance is a flat surface's at normal incidence, and the colour is that of its mirror reflection in daylight. They and ε are means over polarisations. The film is free-standing and has that mean ε, and the sunlight is AM1.5G. The sphere is far smaller than the wavelength, and a value for a range is a mean over photon energy.", "The remaining notes are on the crystal's structure and ground state.", "r²SCAN puts the magnetic metals Cr, Fe and Co too low in energy beside many of their compounds, so one that has been made can seem unstable, most of all where that element is among its competing phases."], "caution": "Some of these results are doubtful; see the notes after them.", "values": {"unscreened_plasma_energy_of_free_electrons_eV": null, "polarisation_of_plasmon_and_onset": "none, as they are those of the mean ε", "lowest_plasmon_eV": null, "interband_onset_eV": null, "reflectance_percent": {"450 nm": 46, "550 nm": 54, "633 nm": 56, "650 nm": 57}, "permittivity_at_633_nm": {"ε1": 5.5, "ε2": 27}, "interband_ε2": {"0.5 eV": 33, "0.75 eV": 63, "1 eV": 44, "1.25 eV": 41, "1.5 eV": 34, "2 eV": 27, "3 eV": 17, "5 eV": 12}, "colour_CIELAB": {"L*": 79, "a*": -1, "b*": 7, "C*": 7}, "sunlight_absorbed_by_an_opaque_piece_percent": 43, "daylight_through_a_10_nm_film_percent": 18, "width_of_hyperbolic_range_eV": 0.0, "absorption_of_a_small_sphere_in_water_um2_per_um3": {"400 to 700 nm": 13, "700 to 1350 nm": 3.5}, "mean_interband_ε2_from_800_to_2500_nm": 47}, "structure": {"cell": {"a": 3.081, "b": 3.148, "c": 8.94}, "sites": [["Zr", "2a", 0, 0, 0], ["Cr", "2b", 0.5, 0, 0.284], ["B", "2a", 0, 0, 0.717], ["B", "2b", 0.5, 0, 0.621]], "relaxed_in": "r²SCAN", "starting_structure": "a guess, made by putting other elements into a known structure and scaling its cell"}, "ground_state": {"method": "r²SCAN", "program": "dft", "energy_above_hull_meV_per_atom": 276, "magnetic_order": "none"}, "notes_on_the_results": {"notes": ["In this method it is a semimetal, whose few free carriers depend on how the Fermi level is smeared. Their plasma energy comes out about 1.3 eV (1.7 along a, 1.1 along b and 1.0 along c), which is too rough to count as a value, and the plasmon gets none either.", "Up to 8 eV, the mean ε₂ of the transitions between bands has local peaks of 65 at 0.7 eV and 8.2 at 7.6 eV. It is already over 1 at 0.3 eV, the lowest energy that is looked at, so no onset is given.", "At 633 nm, by axis, ε is −3.7 + 15i along a, 11 + 38i along b and 8.8 + 27i along c. Depending on the polarisation, it reflects 55% along a, 60% along b and 55% along c, a contrast of 5 points.", "The absorption of a small sphere of it in water has no strong, clear peak between 0.5 and 5 eV, but rises to 45 μm² per μm³ by 5 eV. The sphere's plasmon needs ε₁ near −3.5 and a small ε₂.", "From 2.17 eV to 5.18 eV, ε₁ is negative for one polarisation and positive for another, and that is the widest of several such stretches. But to count as hyperbolic it has to be larger in size than ε₂ in both, and no such range is 0.05 eV wide. Within that stretch it comes nearest at 4.20 eV, where ε is 3.9 + 14i along a, −3.1 + 12i along b and 2.0 + 14i along c."]}, "run_times": {"this_property": ["r²SCAN single point with independent-particle optics (4 atoms, 1,350 k-points, 675-point k-mesh for the optics, 43 bands, k·p interpolation between the k-points): 27 s on 4 vCPUs (AMD EPYC)."]}}